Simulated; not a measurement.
{"formula": "CsAuI3", "space_group": "I4/mmm", "property": "band gap", "method": {"name": "HSE06, without phonons or spin–orbit coupling, but for the values that name the coupling", "program": "dft", "known_error": "In our one test on a compound with trivalent Cu, Ag or Au, the mixed-valent AgO, HSE06's gap was a few tenths of an eV narrower than the measured one, though it often overstates other metals' gaps between d levels."}, "notes": ["HSE06's band edges were sought on its k-mesh, at points where the ground state's bands lie at or near their edges, and where its own levels pointed to a narrower gap. So a place that symmetry doesn't fix is usually taken from those bands, and is only rough.", "The change that spin–orbit coupling makes to the gap is from HSE06 made self-consistent with it.", "Coordinates of k are in the reciprocal axes of the conventional cell."], "caution": "The crystal's structure or ground state is in some doubt; see the notes after the results.", "structure": {"cell": {"a": 8.216, "c": 11.992}, "sites": [["Cs", "4d", 0, 0.5, 0.25], ["Au", "2a", 0, 0, 0], ["Au", "2b", 0, 0, 0.5], ["I", "4e", 0, 0, 0.2183], ["I", "8h", 0.2689, 0.2689, 0]], "relaxed_in": "r²SCAN+rVV10", "starting_structure": "a measured one from the Crystallography Open Database"}, "values": {"band_gap_eV": 0.77, "gap_type": "indirect", "valence_top_at": "near k = (0.41, 0, 0.03)", "conduction_bottom_at": "near k = (0.49, 0, 0.01)", "least_direct_gap_eV": 0.8, "least_direct_gap_at": "near k = (0.45, 0, 0)", "band_gap_with_spin_orbit_eV": 0.73, "least_direct_gap_with_spin_orbit_eV": 0.76}, "measured": ["Measured: band gap 1.06 eV (powder, optical absorption edge).", "Measured: band gap 1.31 eV.", "Measured: band gap 1.31 eV (mixed-valence double perovskite, direct).", "Measured: optical gap 1.31 eV (distorted perovskite, optical reflectivity)."], "ground_state": {"method": "r²SCAN+rVV10", "program": "dft", "energy_above_hull_meV_per_atom": 0, "band_gap_eV": 0.54, "band_gap_with_spin_orbit_eV": 0.49, "magnetic_order": "none"}, "notes_on_the_results": {"notes": ["At their nearest, the two edges' k-points lie 0.06 Å⁻¹ apart.", "The coupling changes the ground state's gap, and its direct gaps on average, by so little that the bands are taken not to be inverted by it.", "In hindsight, the test on AgO probably shows no error of HSE06's.", "The remaining notes are on the crystal's structure and ground state.", "Only estimates put some other structures of this formula higher, so one may still be lower. They rest partly on a stored DFT result in the DFT code's r²SCAN, shifted by a fit to the scale of the DFT code's r²SCAN+rVV10, and partly on a structure that a learned potential relaxed, and DFT didn't."]}, "run_times": {"this_property": ["HSE06 single point with band energies, 3 runs (10 atoms): from 10 s (2×2×2 k-mesh, bands at 3 k-points) to 60 s (75 k-points, bands at 6 k-points) on 16 vCPUs (AMD EPYC), summing to 96 s.", "HSE06+SOC single point with band energies (10 atoms, 3×3×3 k-mesh, bands at 3 k-points): 68 s on 32 vCPUs (AMD EPYC).", "Together these used 62 vCPU-minutes."]}}